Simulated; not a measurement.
{"formula": "Rb2K2OI2", "space_group": "I4/mmm", "property": "point defect", "of": {"defect": "K vacancy"}, "method": {"name": "r²SCAN+rVV10 supercell at one k-point, searched from several starting structures in PBEsol, corrected for its size, and set against HSE06's band edges", "program": "VASP 6.6.1, with our DFT code for the band edges and the permittivity, and pydefect 0.10.1 for the correction"}, "notes": ["Charges from +1 to −1 were calculated, in a supercell of 56 atoms whose images lie 10.6 Å apart. There, at one mean-value k-point, away from Γ, VASP relaxed six defect structures with PBEsol, and then, with r²SCAN+rVV10, the best at each charge that the defect held. A relaxation stops, often at its first step in the second functional, once it is predicted to gain under 4 meV more in the first or 8 meV in the second, and that gain is counted. One that runs out of steps may have up to 50 meV left. The size correction (after Kumagai and Oba) uses a static permittivity of 5.6 to 6.0 by axis.", "The remaining notes are on the crystal's structure and ground state.", "The gap in r²SCAN+rVV10 is typically 20 to 30% too narrow, by our tests."], "caution": "Some of these results are doubtful; see the notes after them.", "structure": {"cell": {"a": 5.289, "c": 17.948}, "sites": [["Rb", "4e", 0, 0, 0.1495], ["K", "4c", 0, 0.5, 0], ["O", "2a", 0, 0, 0], ["I", "4e", 0, 0, 0.3583]], "relaxed_in": "r²SCAN+rVV10", "starting_structure": "a calculated one, made by putting other elements into a structure from the Materials Project or the Crystallography Open Database and relaxing it with the learned potential PET-OMat"}, "values": {"stable_charges": null, "transition_levels": null, "formation_energy_with_fermi_level_at_valence_band_top_eV": null, "formation_energy_with_fermi_level_in_mid_gap_eV": null}, "ground_state": {"method": "r²SCAN+rVV10", "program": "our DFT code", "energy_above_hull_meV_per_atom": 0, "magnetic_order": "none"}, "notes_on_the_results": {"notes": ["The band edges are HSE06's, by our DFT code, 2.4 eV apart. Aligned by the mean electrostatic potential, HSE06's valence-band top lies 0.67 eV below r²SCAN+rVV10's, and its conduction-band bottom 0.19 eV above r²SCAN+rVV10's, whose gap is 1.58 eV with the supercell's settings. These values leave out spin–orbit coupling, which hardly changes the ground state's gap. Unless it is said below, a deep level stays put while those edges move, so its depth changes by that edge's shift.", "The defect's levels aren't settled, since at a charge of +1 a run didn't finish or didn't settle.", "The study goes on without counting those runs of the defect, so none of the numbers below is settled. As the Fermi level rises through the gap, the defect's charge goes from 0 to −1. (0/−1) lies 1.33 eV above the valence-band top and 1.11 eV below the conduction-band bottom: its hole traps itself on a pair of O that were 5.06 Å apart. That comes from the closed shell's own orbital, counted from the band edge, which avoids the self-interaction that spreads such a carrier. This level moves with that edge, so HSE06's shift is no part of its depth. A missing state could only deepen the acceptor level.", "At a charge of −1, its 2 nearest O (at first 2.64 Å away) move about 0.1 Å outwards. At a charge of 0 the defect has the trapped hole. It is shared by two O, which close from 5.06 to 4.88 Å and hold 47% and 33% of its orbital.", "Formation energy, not settled: 0.76 eV with the Fermi level in mid-gap (0.76 eV at the valence-band top and −0.35 eV at the conduction-band bottom), under the conditions of growth that favour the defect most, with a chemical potential, counted from the element at 0 K, of −1.19 eV for K, in equilibrium with solid RbI from the Materials Project, solid K₅IO₆ (structure by analogy) and solid Rb₂K₃IO₆ from OQMD. Under the conditions that favour it least, it costs 1.19 eV more. Where the energy is below zero, the defect would form until it had moved the Fermi level.", "At a charge of 0 the defect can capture an electron from the conduction-band bottom, which frees 1.11 eV. Its luminescence isn't settled, since its levels aren't, so these numbers are only for information. The atoms then move, by 4.3 amu^½ Å in mass-weighted distance, and give 0.55 eV to phonons, so the emission peaks at 0.56 eV. Of that relaxation, 0.26 eV is the correction for the cell's size, mostly for the ions' polarisation beyond it. The motion and its forces are only those within the cell. By the forces that set off that motion, the phonons' mean energy is 23 meV, and so the Huang–Rhys factor is 24. That makes the band 0.26 eV wide at half its height in the cold, and 0.41 eV at 300 K. The two states' parabolas cross 0.14 eV up, which is the classical barrier to capture without light. Any error in HSE06's gap passes into these energies.", "At a charge of +1 at least one starting structure didn't settle, or rearranged the whole cell, and is left out."], "on_the_method": {"known_error": "This sort of defect wasn't checked systematically, but donors' levels deeper than 0.1 eV were 0.4 eV from measured ones on average, and anion vacancies' 0.6 eV; formation energies were 0.5 eV off for Schottky and Frenkel pairs, nearly all in halides, and a like calculation of neutral oxygen vacancies was 0.8 eV off."}}, "run_times": {"this_property": ["Our DFT code, r²SCAN single point, 2 runs (7 atoms): 6 s (147 k-points) and 7 s (36 k-points) on 4 vCPUs.", "Our DFT code, r²SCAN single point with band energies, 3 runs (7 atoms): from 5 s (36 k-points, bands at 4 k-points) to 11 s (72 k-points, bands at 4 k-points) on 4 vCPUs, summing to 27 s.", "Our DFT code, HSE06 single point (7 atoms, 75 k-points): 34 s on 16 vCPUs (Intel Xeon).", "Our DFT code, r²SCAN DFPT Γ-point phonons, permittivity and Born charges with their ground state (7 atoms, 75 k-points, further k-points of its own for the field's response): 29 s on 16 vCPUs (Intel Xeon).", "pydefect, finite-size charge corrections, 12 runs: 2 to 3 s each on 4 vCPUs, summing to 28 s.", "Its runs, timed or not, include those on the perfect crystal, and any on an element, but not those behind its hull of competing phases."]}}